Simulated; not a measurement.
{"material": "amorphous SiO₂/largely crystalline HfO₂ with an oxide layer of 75% Mg and 25% V", "family": "dipole layers between amorphous silica and largely crystalline hafnia", "design": {"dopant": "V", "codopant": "Mg", "share": 75}, "added_cations_1e14_per_cm2": {"Mg": 5.44, "V": 1.81}, "method": "Learned potentials made this structure. NEP89 quenched the two films, and PET-MAD relaxed them, and then, with every mass set to 25 u, melted the middle of the stack at 5000 K, held it at 3200 K for 4.5 ps, cooled it to 1400 K in 9 ps and then to 100 K, and relaxed it. r²SCAN at 500 eV (PAW, Γ point, dipole correction) then relaxed it for up to 12 steps, towards 0.12 eV/Å. Atoms tagged 0 stayed where the potentials put them, and those tagged 2 moved as one body. The undoped stacks' and crystalline oxides' values were calculated beforehand in the DFT code, with the same PAW files. A threshold shift is the vacuum step of a blank, which is the same stack with a layer of HfO₂, less this stack's.", "check_against_measurements": "This method missed its check: for six elements, differences between mean shifts were 0.32 V off, where 0.25 was allowed and predicting no change gives 0.44. That supports a large change's direction, and not its size. The other quantities are unchecked. No measured shift was compared for V.", "limits": "There is no silicon channel, gate metal or fixed charge, and the layer was put at the interface by hand. The potentials have no explicit long-range electrostatics. PET-MAD's energies favour large dipoles more than r²SCAN's do, so it probably exaggerates differences between layers. The slab's free faces can set its gap. The melt's height is fixed by an assumed volume for each oxide, which the added thickness mostly repeats.", "note": "This is one small glass. Its step scatters from glass to glass by 0.6 to 1.2 V, depending on the layer, so only the mean of many is a prediction. A state's shares are as the DFT code divides it among the atoms, and another division would give other shares.", "zero_of_the_shifts": "The blank only adds HfO₂ to HfO₂, which should shift nothing, yet its vacuum step lies 0.26 ± 0.05 V from that of the stack with no layer, for an unknown cause. So the zero of these shifts is unsure by about that much, and those from the blank were mostly more negative than the measured ones.", "threshold_shift_of_all_cells_V": {"mean": -0.298, "standard_error": 0.081, "cells": 127, "mean_from_the_stack_with_no_layer": -0.029}, "r2SCAN": {"vacuum_step_hafnia_less_silica_eV": -1.111, "slab_gap_eV": 2.333, "highest_filled_state_shares": {"Si": 0.02, "O": 0.95, "Hf": 0.0, "Mg": 0.02, "V": 0.0}, "lowest_empty_state_shares": {"Si": 0.01, "O": 0.28, "Hf": 0.02, "Mg": 0.01, "V": 0.69}, "threshold_shift_V": -0.911, "largest_force_left_eV_per_angstrom": 0.107, "dopants": {"Mg": {"effective_coordination_number": 3.79, "oxygen_bond_angstrom": 2.013, "share_of_its_oxygens_on_Si": 0.39, "share_of_its_oxygens_on_Hf": 0.65}, "V": {"effective_coordination_number": 3.88, "oxygen_bond_angstrom": 1.707, "share_of_its_oxygens_on_Si": 0.12, "share_of_its_oxygens_on_Hf": 0.5}}, "Si_O_Si_bridges": 38, "oxygens_on_one_Si": 20, "O_O_bonds": 0}, "structure_from_the_learned_potentials": {"cell_angstrom": [10.5, 10.5, 28.0], "elements": "Si O O Si O O Si O O O O O O O O O O O Si Si O Si O O O O Si Si O O Si O O Si Si O Si O Si Si O O O O Si Si O O O O O O O Si Si O O O Si Si Si O O Si O O O Si O O O Si O Hf Hf O Hf O O O Hf O O Hf O O O O O O Hf Hf Hf O O O O Hf O Hf Hf O O Hf Hf O O Hf O Hf Hf O Hf O Hf O Hf O O O O O Hf O O Hf O O O Hf O O O O O O O O O O O Hf O Hf O O Mg Mg O O O O O V O Mg V Mg Mg O O Mg O", "tags": "1101100101110010011011110110010001000101000001111001001000110110100010101112221221122122211212112222111212211222211211112211221211212112212211121111111111111111111", "positions_angstrom": [[3.095, 10.409, 15.158], [3.299, 6.91, 9.402], [6.627, 9.704, 5.145], [9.845, 2.487, 11.928], [7.714, 6.677, 12.074], [6.718, 4.893, 7.339], [4.509, 2.993, 8.052], [5.871, 2.948, 8.95], [7.6, 8.615, 7.437], [6.541, 1.273, 13.71], [5.548, 5.715, 11.179], [9.195, 9.126, 9.614], [5.556, 5.339, 5.002], [1.045, 4.351, 5.663], [3.869, 9.59, 9.567], [8.348, 3.036, 8.002], [1.243, 9.675, 5.276], [7.551, 4.79, 9.882], [2.914, 8.293, 10.164], [0.204, 8.68, 6.052], [7.48, 7.29, 14.787], [8.012, 7.7, 13.308], [3.6, 7.089, 15.662], [1.357, 8.75, 10.038], [4.457, 6.346, 7.121], [8.336, 2.914, 12.08], [5.048, 5.403, 12.693], [7.862, 9.688, 6.222], [9.864, 2.401, 5.965], [2.287, 2.296, 10.216], [4.021, 10.445, 8.162], [7.293, 3.114, 5.554], [2.915, 6.08, 5.029], [0.845, 2.195, 9.389], [3.371, 5.82, 8.184], [4.822, 3.277, 6.473], [7.117, 3.914, 8.583], [10.405, 6.984, 15.801], [1.555, 5.878, 5.918], [7.05, 6.131, 10.68], [3.652, 4.265, 8.602], [3.831, 10.454, 5.041], [1.917, 5.953, 7.499], [3.85, 1.557, 8.251], [6.113, 4.17, 6.0], [7.318, 10.422, 14.263], [7.165, 7.321, 9.62], [9.624, 7.725, 13.341], [3.188, 2.631, 12.953], [1.891, 1.73, 5.894], [5.171, 9.845, 7.18], [0.523, 0.616, 9.097], [8.015, 0.734, 6.71], [0.844, 2.901, 6.399], [0.343, 7.353, 14.314], [9.223, 9.119, 5.544], [2.683, 10.059, 7.326], [0.941, 3.118, 8.012], [0.195, 9.52, 9.142], [7.646, 8.8, 9.097], [2.395, 0.167, 5.839], [1.381, 8.577, 13.984], [3.417, 5.411, 12.725], [8.362, 2.306, 6.531], [4.159, 1.146, 15.604], [4.749, 7.971, 5.122], [0.517, 7.113, 5.661], [4.431, 6.442, 5.507], [1.353, 6.169, 13.792], [0.293, 8.938, 7.66], [10.253, 2.822, 10.351], [5.069, 9.499, 5.581], [7.762, 8.547, 17.744], [8.776, 0.102, 17.162], [5.383, 2.685, 14.784], [3.653, 9.116, 21.179], [4.77, 7.368, 21.468], [6.135, 0.365, 22.94], [2.084, 0.367, 19.127], [3.651, 5.622, 21.179], [4.768, 0.367, 21.465], [7.176, 0.533, 18.245], [10.185, 0.973, 12.316], [7.434, 9.11, 22.568], [3.653, 2.119, 21.177], [10.222, 7.262, 19.143], [8.903, 5.614, 21.179], [6.179, 2.111, 20.981], [8.578, 0.361, 22.99], [9.903, 1.735, 17.14], [9.261, 7.307, 17.381], [2.185, 9.115, 22.572], [0.992, 9.193, 18.877], [3.329, 3.869, 22.991], [2.79, 5.252, 18.025], [2.249, 7.707, 18.667], [8.578, 3.859, 22.989], [4.767, 3.87, 21.465], [8.582, 7.363, 22.996], [7.43, 2.11, 22.566], [3.565, 0.737, 17.823], [6.369, 9.736, 15.362], [3.934, 9.27, 14.307], [2.182, 2.117, 22.567], [5.611, 7.909, 15.393], [0.886, 3.867, 22.941], [8.904, 9.11, 21.179], [0.551, 2.0, 18.844], [8.376, 5.49, 17.334], [10.022, 7.362, 21.471], [10.018, 3.862, 21.466], [0.933, 9.106, 20.988], [7.433, 5.612, 22.568], [9.994, 0.302, 19.344], [6.158, 9.168, 18.821], [3.334, 7.369, 22.998], [1.956, 4.162, 13.66], [5.21, 6.802, 13.595], [2.642, 9.886, 16.645], [4.888, 0.272, 19.3], [6.181, 9.109, 20.984], [6.141, 7.363, 22.942], [3.105, 7.42, 13.608], [3.972, 4.043, 15.148], [6.136, 3.866, 22.94], [2.182, 5.618, 22.571], [10.26, 9.205, 17.271], [0.929, 2.111, 20.983], [5.714, 6.115, 16.888], [3.032, 3.727, 16.837], [6.18, 5.612, 20.983], [1.419, 3.701, 15.508], [0.93, 5.611, 20.986], [1.784, 0.675, 14.579], [0.103, 3.87, 19.262], [3.328, 0.368, 22.99], [8.902, 2.11, 21.176], [4.968, 8.784, 17.238], [0.891, 7.362, 22.946], [0.887, 0.367, 22.941], [6.679, 3.485, 16.022], [3.844, 7.051, 17.743], [5.038, 7.476, 19.354], [10.018, 0.361, 21.466], [1.97, 2.095, 17.38], [4.949, 1.344, 11.305], [0.933, 10.306, 13.04], [6.157, 2.069, 18.923], [0.387, 3.468, 12.808], [8.664, 0.235, 15.135], [3.454, 8.187, 11.684], [6.551, 4.036, 18.661], [5.694, 3.945, 13.123], [6.826, 4.787, 17.224], [2.57, 0.208, 11.926], [6.575, 2.42, 11.981], [3.235, 1.65, 11.554], [5.3, 9.904, 11.017], [0.686, 1.881, 15.661], [7.471, 9.272, 13.041], [6.669, 9.872, 9.745], [1.13, 5.681, 19.084], [4.443, 2.593, 17.842]]}, "structure_after_r2SCAN": {"cell_angstrom": [10.5, 10.5, 28.0], "elements": "Si O O Si O O Si O O O O O O O O O O O Si Si O Si O O O O Si Si O O Si O O Si Si O Si O Si Si O O O O Si Si O O O O O O O Si Si O O O Si Si Si O O Si O O O Si O O O Si O Hf Hf O Hf O O O Hf O O Hf O O O O O O Hf Hf Hf O O O O Hf O Hf Hf O O Hf Hf O O Hf O Hf Hf O Hf O Hf O Hf O O O O O Hf O O Hf O O O Hf O O O O O O O O O O O Hf O Hf O O Mg Mg O O O O O V O Mg V Mg Mg O O Mg O", "tags": "1101100101110010011011110110010001000101000001111001001000110110100010101112221221122122211212112222111212211222211211112211221211212112212211121111111111111111111", "positions_angstrom": [[2.693, 10.344, 14.958], [3.271, 6.912, 9.387], [6.627, 9.704, 5.145], [9.624, 2.319, 11.735], [7.542, 6.54, 12.114], [6.718, 4.893, 7.339], [4.509, 2.993, 8.052], [5.871, 2.948, 8.957], [7.6, 8.615, 7.437], [6.061, 1.164, 13.465], [5.399, 5.763, 11.035], [9.168, 9.137, 9.602], [5.556, 5.339, 5.002], [1.045, 4.351, 5.663], [3.847, 9.574, 9.534], [8.348, 3.036, 8.002], [1.243, 9.675, 5.276], [7.508, 4.785, 9.892], [2.894, 8.309, 10.113], [0.204, 8.68, 6.052], [7.348, 7.324, 14.802], [7.752, 7.676, 13.25], [3.24, 6.979, 15.388], [1.321, 8.737, 10.031], [4.457, 6.346, 7.121], [8.124, 2.751, 11.97], [4.845, 5.4, 12.53], [7.862, 9.688, 6.222], [9.864, 2.401, 5.965], [2.157, 2.345, 10.209], [4.021, 10.445, 8.162], [7.293, 3.114, 5.554], [2.915, 6.08, 5.029], [0.746, 2.192, 9.351], [3.371, 5.82, 8.184], [4.822, 3.277, 6.473], [7.117, 3.914, 8.583], [10.126, 6.846, 15.544], [1.555, 5.878, 5.918], [6.948, 6.116, 10.647], [3.652, 4.265, 8.602], [3.831, 10.454, 5.041], [1.917, 5.953, 7.499], [3.85, 1.557, 8.251], [6.113, 4.17, 6.0], [6.975, 10.429, 14.009], [7.179, 7.328, 9.64], [9.355, 7.88, 13.217], [3.076, 2.525, 12.929], [1.891, 1.73, 5.894], [5.171, 9.845, 7.18], [0.503, 0.611, 9.046], [8.015, 0.734, 6.71], [0.844, 2.901, 6.399], [0.092, 7.284, 14.085], [9.223, 9.119, 5.544], [2.683, 10.059, 7.326], [0.941, 3.118, 8.012], [0.167, 9.521, 9.134], [7.62, 8.814, 9.096], [2.395, 0.167, 5.839], [1.172, 8.476, 13.772], [3.209, 5.389, 12.546], [8.362, 2.306, 6.531], [3.678, 1.118, 15.459], [4.749, 7.971, 5.122], [0.517, 7.113, 5.661], [4.431, 6.442, 5.507], [1.038, 6.084, 13.48], [0.293, 8.938, 7.66], [10.066, 2.808, 10.212], [5.069, 9.499, 5.581], [7.028, 8.277, 17.394], [8.001, -0.068, 16.737], [4.776, 2.589, 14.453], [2.842, 8.923, 20.864], [3.959, 7.174, 21.153], [5.324, 0.171, 22.626], [1.253, 0.197, 18.832], [2.84, 5.428, 20.865], [3.957, 0.173, 21.151], [6.503, 0.347, 18.013], [9.928, 0.766, 11.934], [6.622, 8.917, 22.254], [2.842, 1.925, 20.863], [9.499, 7.091, 18.69], [8.092, 5.42, 20.865], [5.368, 1.917, 20.667], [7.767, 0.167, 22.676], [9.188, 1.554, 16.796], [8.598, 7.141, 16.82], [1.374, 8.921, 22.258], [0.139, 9.012, 18.566], [2.518, 3.675, 22.677], [2.051, 5.204, 17.741], [1.598, 7.766, 18.268], [7.766, 3.666, 22.675], [3.956, 3.676, 21.151], [7.771, 7.169, 22.682], [6.619, 1.916, 22.252], [2.793, 0.664, 17.672], [6.285, 9.768, 15.338], [3.688, 9.245, 14.199], [1.371, 1.924, 22.253], [5.328, 7.858, 15.36], [0.075, 3.674, 22.627], [8.093, 8.917, 20.864], [-0.251, 1.817, 18.513], [7.941, 5.225, 16.88], [9.211, 7.169, 21.156], [9.207, 3.668, 21.152], [0.122, 8.912, 20.674], [6.622, 5.418, 22.254], [9.19, 0.108, 19.024], [5.528, 9.024, 18.573], [2.523, 7.176, 22.684], [1.69, 4.084, 13.512], [5.052, 6.735, 13.515], [2.167, 9.786, 16.393], [4.155, 0.063, 19.019], [5.37, 8.915, 20.67], [5.33, 7.169, 22.627], [2.883, 7.351, 13.436], [3.439, 3.998, 14.996], [5.325, 3.672, 22.625], [1.371, 5.424, 22.257], [9.493, 9.078, 16.859], [0.118, 1.917, 20.669], [5.3, 6.002, 16.63], [2.426, 3.626, 16.665], [5.369, 5.419, 20.669], [0.904, 3.598, 15.25], [0.119, 5.418, 20.671], [1.371, 0.59, 14.349], [-0.73, 3.672, 18.97], [2.517, 0.175, 22.676], [8.091, 1.916, 20.861], [4.416, 8.659, 16.959], [0.08, 7.168, 22.632], [0.076, 0.173, 22.627], [6.08, 3.317, 15.744], [3.156, 6.984, 17.465], [4.313, 7.315, 19.051], [9.207, 0.168, 21.152], [1.268, 2.049, 17.177], [4.739, 1.247, 11.148], [0.622, 10.16, 12.809], [5.513, 1.935, 18.641], [0.204, 3.188, 12.676], [8.392, 0.336, 14.664], [3.49, 8.226, 11.611], [6.111, 3.85, 18.357], [5.425, 3.921, 12.916], [6.344, 4.607, 16.916], [2.344, 0.15, 11.812], [6.329, 2.414, 11.805], [3.069, 1.56, 11.476], [5.263, 9.764, 11.077], [-0.005, 1.775, 15.258], [6.98, 9.143, 12.894], [6.613, 9.853, 9.748], [0.256, 5.428, 18.737], [3.741, 2.528, 17.791]]}, "run_times": ["melt and quench of 2 cells with the learned potential PET-MAD, 64 runs (163 atoms): 3,228 to 6,364 s each on 4 vCPUs (AMD EPYC, Intel Xeon).", "r²SCAN relaxation, 128 runs (163 atoms): 107 to 753 s each on 16 vCPUs (AMD EPYC, Intel Xeon).", "HSE06 single point, 4 runs (163 atoms): 547 to 902 s each on 16 vCPUs (AMD EPYC, Intel Xeon)."]}